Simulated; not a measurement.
{"formula": "La3Au3Sb4", "space_group": "I-43d", "property": "surface energy and band edges", "of": {"face": "(2 1 1)", "terminations": ["Sb, with La at 0.18 Å beneath it as cut", "La, with Sb at 0.52 Å beneath it as cut"]}, "method": {"name": "r²SCAN+rVV10 on a slab", "program": "dft"}, "notes": ["The cut breaks 15.8 La–Sb (3.50 to 3.53 Å), 6.3 La–Au (3.11 Å) and 4.7 Au–Sb (2.84 Å) bonds per nm², for the two new faces together.", "The slab's two sides differ, so its energy and stress are their means, and any pair of numbers is in the order of the terminations.", "The slab is bare and stoichiometric. A learned potential (PET-OMat) chose its cut.", "The values leave out spin–orbit coupling.", "The remaining notes are on the crystal's structure and ground state.", "Without spin–orbit coupling, a narrow gap in r²SCAN+rVV10 of a compound of Sb, Te, Hg or Tl can be too wide as well as too narrow.", "With spin–orbit coupling a gap in r²SCAN+rVV10 is usually too narrow, so it needn't be nearer the real one than the gap without."], "caution": "Some of these results are doubtful; see the notes after them.", "values": {"mean_surface_energy_J_per_m2": null, "ionisation_energy_eV": null, "electron_affinity_eV": null}, "structure": {"cell": {"a": 10.158}, "sites": [["La", "12a", 0.375, 0, 0.25], ["Au", "12b", 0.875, 0, 0.25], ["Sb", "16c", 0.0846, 0.0846, 0.0846]], "relaxed_in": "r²SCAN+rVV10", "starting_structure": "a calculated one from the Materials Project", "slab": {"atoms": 100, "thickness_A": 20.7, "surface_cell": {"a": 8.8, "b": 14.37, "gamma": 90.0}}}, "ground_state": {"method": "r²SCAN+rVV10", "program": "dft", "energy_above_hull_meV_per_atom": 0, "magnetic_order": "none"}, "notes_on_the_results": {"notes": ["As cut, the slab has an electric field inside, from a polar cut or from charge that passes between its sides, and it wasn't relaxed. Another termination of this face needn't have one. Such a field tilts a slab's levels, and makes its energy depend on its thickness. So its figures are unreliable, and none is given as a value.", "The remaining notes are on the crystal's structure and ground state.", "The ground state's band edges weren't searched for again with spin–orbit coupling, so its gap with that may be too wide."], "on_the_method": {"known_error": "None applies, since it gives no value."}}, "run_times": {"this_property": ["The learned potential PET-OMat, first guess at the structure, which DFT may not use (20 atoms): 6 s on 4 vCPUs (AMD EPYC).", "The learned potential PET-OMat, screening and relaxations of candidate slabs, 3 runs (at most 128 atoms): from 76 s (1 face) to 4.5 min (7 faces) on 16 vCPUs (AMD EPYC), summing to 7.6 min.", "r²SCAN+rVV10 single point, 24 runs: from 21 s (40 atoms, 4 k-points, cell with vacuum) to 6.8 min (100 atoms, 28 k-points, cell with vacuum) on 16 vCPUs (AMD EPYC), summing to 69 min.", "r²SCAN+rVV10 single point, 2 runs (20 atoms): 59 s (63 k-points) and 75 s (80 k-points) on 4 vCPUs (AMD EPYC).", "r²SCAN+rVV10 relaxation in a fixed cell, 11 runs (cell with vacuum): from 82 s (60 atoms, 6 k-points, 6 steps) to 9.8 min (100 atoms, 15 k-points, 6 steps) on 16 vCPUs (AMD EPYC), summing to 39 min.", "HSE06 single point with band energies (20 atoms, 3×3×3 k-mesh, bands at 3 k-points): 70 s on 16 vCPUs (AMD EPYC).", "r²SCAN+rVV10 single point with band energies, 2 runs (20 atoms, bands at 1 k-point): 19 s (3×3×3 k-mesh) and 23 s (32 k-points) on 4 vCPUs (AMD EPYC).", "r²SCAN+rVV10 single point with band energies (60 atoms, 16 k-points, bands at 20 k-points, cell with vacuum): 4.4 min on 16 vCPUs (AMD EPYC).", "HSE06 single point, 4 runs (cell with vacuum): from 95 s (40 atoms, 4 k-points) to 13 min (60 atoms, 6 k-points) on 16 vCPUs (AMD EPYC), summing to 24 min.", "Together these used 39 vCPU-hours.", "These runs were for 6 cuts of its faces together."]}}